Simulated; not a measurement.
{"formula": "PdCrIrO6", "space_group": "P-31c", "property": "electric field gradients and quadrupole couplings", "method": {"name": "r²SCAN", "program": "dft", "known_error": "These runs use the DFT code's usual PAW data, as the ground state did."}, "notes": ["The gradients are for atoms at rest. Vzz is the tensor's principal value of largest size. A coupling is the size of eQVzz/h, for the isotope's tabulated quadrupole moment Q (Stone, IAEA, INDC(NDS)-0833, 2021).", "Spin–orbit coupling is left out, which can move the gradients at and beside Ir. In our tests it moved some heavy elements' by next to nothing, and Bi's in Bi₂Se₃ by over half.", "The gradients are those of the magnetic state, whose order, uneven filling of the orbitals or slight distortion can give a site a gradient or an asymmetry that the structure's symmetry forbids. Where it makes a site's atoms differ, the largest is given. An NQR line leaves out the hyperfine field of that order, which would split it.", "The gradient at Ir depends on how its open d shell is filled, which spin–orbit coupling, left out here, can change. In our tests on four salts of Fe with nearly degenerate d orbitals, the splittings were mostly 1.6 to 3 times too large.", "The remaining notes are on the crystal's structure and ground state.", "Without a U, r²SCAN can turn an insulating oxide or halide with moments into a metal.", "The magnetic orders were compared without spin–orbit coupling, which is strong on Ir, and can change which is lowest.", "r²SCAN can give a metal moments that are too large, or that the real one lacks, and can choose the wrong order."], "caution": "Some of these results are doubtful; see the notes after them.", "values": {"sites": {"Pd": {"Vzz_1e21_V_per_m2": null}, "Cr": {"Vzz_1e21_V_per_m2": 0.48, "asymmetry": 0.0, "isotope": "53Cr", "quadrupole_coupling_size_MHz": 1.74, "highest_NQR_line_MHz": 0.872}, "Ir": {"Vzz_1e21_V_per_m2": 9.6, "asymmetry": 0.0, "Vzz_axis": "along c", "isotope": "191Ir", "quadrupole_coupling_size_MHz": 189, "highest_NQR_line_MHz": 94.7}, "O": {"Vzz_1e21_V_per_m2": 9.28, "asymmetry": 0.92, "isotope": "17O", "quadrupole_coupling_size_MHz": 5.74, "highest_NQR_line_MHz": 1.54}}}, "structure": {"cell": {"a": 4.942, "c": 8.699}, "sites": [["Pd", "2b", 0, 0, 0], ["Cr", "2c", "1/3", "2/3", 0.25], ["Ir", "2d", "2/3", "1/3", 0.25], ["O", "12i", -0.0064, 0.3481, 0.6273]], "relaxed_in": "r²SCAN", "starting_structure": "a calculated one from the Alexandria database"}, "ground_state": {"method": "r²SCAN", "program": "dft", "energy_above_hull_meV_per_atom": 80, "magnetic_order": "ferrimagnetic"}, "notes_on_the_results": {"notes": ["In 10²¹ V/m², Vzz comes out as +0.24 (asymmetry 0.00) at Pd. That isn't given as a value, since it's what is left of large parts that cancel, on which our codes have disagreed.", "By Löwdin's projections in the DFT code, Ir's d orbitals hold 6.83 electrons, and dxy + dx²−y² − (dxz + dyz)/2 − dz² is +0.08, with z along the axis of Vzz. These counts move charge from anions to cations, so they compare only between sites with like neighbours, and to about 0.03 electron. A positive imbalance makes Vzz more positive, but uneven p orbitals, which aren't counted, often outweigh it.", "The gradient at Ir is less sure than the known error says.", "At Cr and O, a coarser mesh of k-points may change the gradient by up to a quarter, or by 0.04 × 10²¹ V/m² where it is small.", "Where the asymmetry is near 1, Vzz's sign and axis say little."]}, "run_times": {"this_property": ["r²SCAN single point with electric field gradients (18 atoms, 1,296 k-points, spin-polarised): 45 s on 16 vCPUs (Intel Xeon).", "r²SCAN single point with electric field gradients on a coarser k-mesh as a check (18 atoms, 600 k-points, spin-polarised): 2.8 min on 4 vCPUs (Intel Xeon).", "r²SCAN single point (18 atoms, 600 k-points, spin-polarised): 32 s on 16 vCPUs (AMD EPYC).", "Together these used 32 vCPU-minutes."]}}